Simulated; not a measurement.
{"formula": "Ca2Pd3AuAs4", "space_group": "P-4m2", "property": "relaxed structure and formation energy", "method": {"name": "r²SCAN", "program": "dft", "known_error": "On compounds other than oxides and halides in our tests, it missed measured formation enthalpies by 0.06 eV per atom and volumes by 1.6% on average. Its competing phases and elements may have used any of our builds. Put on one zero, their energies agreed within 0.13 meV per atom in nine of ten, but about one magnetic run in fifty ended in another state."}, "notes": ["A learned potential took the relaxation's first steps, and DFT finished it. No distortion of lower symmetry was looked for, except any that an order of spins or orbitals brings, so the crystal may be unstable against one.", "The values with spin–orbit coupling rest on a further run, with no atom moved. All the others leave it out.", "The hull is built from a list of measured and predicted phases of these elements, in the same method. Most of those were relaxed by a learned potential and then loosely by DFT, which in a few left the potential's cell as it was.", "In our tests the cohesive energies of 22 transition metals missed by 0.4 eV per atom on average, and a compound carries its elements' errors in proportion.", "The states at the Fermi level are averaged over about 0.1 eV.", "A label such as Pd1 counts that element's sites, in the structure's order.", "Our list of phases has no other structure of this formula, so none was compared."], "structure": {"cell": {"a": 4.369, "c": 10.258}, "sites": [["Ca", "2g", 0, 0.5, 0.2504], ["Pd", "1a", 0, 0, 0], ["Pd", "2g", 0, 0.5, 0.6217], ["Au", "1b", 0.5, 0.5, 0], ["As", "1c", 0.5, 0.5, 0.5], ["As", "1d", 0, 0, 0.5], ["As", "2g", 0, 0.5, 0.8585]], "relaxed_in": "r²SCAN", "before_relaxation": {"source": "a calculated one from the Alexandria database", "space_group": "P-4m2", "cell": {"a": 4.376, "c": 10.481}, "sites": [["Ca", "2g", 0, 0.5, 0.2472], ["Pd", "1a", 0, 0, 0], ["Pd", "2g", 0, 0.5, 0.625], ["Au", "1b", 0.5, 0.5, 0], ["As", "1c", 0.5, 0.5, 0.5], ["As", "1d", 0, 0, 0.5], ["As", "2g", 0, 0.5, 0.8584]]}}, "values": {"formation_energy_eV_per_atom": -0.709, "energy_above_hull_meV_per_atom": 77, "cohesive_energy_eV_per_atom": 3.85, "band_gap_eV": 0.0, "states_at_fermi_level_per_eV_per_atom": 0.27, "unenhanced_sommerfeld_coefficient_mJ_per_K2_per_mol_of_atoms": 0.65, "density_g_per_cm3": 7.6, "volume_Å3_per_atom": 19.58, "magnetic_order": "none", "formation_energy_with_spin_orbit_eV_per_atom": -0.709, "band_gap_with_spin_orbit_eV": 0.0, "states_at_fermi_level_with_spin_orbit_per_eV_per_atom": 0.28, "dimensions_of_bonding": 3, "is_polar": false, "nearest_neighbours_Å": {"Pd–As": 2.43, "Au–As": 2.62, "Ca–As": 3.29}, "neighbours": {"Ca": "8 As (4 at 3.29 and 4 at 3.37 Å), 6 Pd (4 at 3.36 and 2 at 3.37 Å) and 2 Au at 3.37 Å [1 more As at 4.02 Å]", "Pd1": "4 As at 2.62 Å, 4 Au at 3.09 Å and 4 Ca at 3.37 Å [PdAs₄ tetrahedron]", "Pd2": "5 As (1 at 2.43 and 4 at 2.52 Å) [distorted PdAs₅ square pyramid]", "Au": "4 As at 2.62 Å, 4 Pd at 3.09 Å and 4 Ca at 3.37 Å [AuAs₄ tetrahedron]", "As1 and As2": "4 Pd at 2.52 Å and 4 Ca at 3.37 Å", "As3": "3 Pd (1 at 2.43 and 2 at 2.62 Å), 2 Au at 2.62 Å and 4 Ca at 3.29 Å"}, "shortest_distances_of_other_pairs_Å": {"Pd–Pd": 3.97}, "lowest_mixture_of_other_formulas": [{"formula": "CaPd3As2", "space_group": "C2/m", "share_of_atoms": 0.36, "formation_energy_eV_per_atom": -0.775, "structure_is_from": "Alexandria"}, {"formula": "CaAuAs", "space_group": "P6_3/mmc", "share_of_atoms": 0.3, "formation_energy_eV_per_atom": -0.992, "structure_is_from": "the Materials Project"}, {"formula": "PdAs2", "space_group": "Pa-3", "share_of_atoms": 0.18, "formation_energy_eV_per_atom": -0.345, "structure_is_from": "the Materials Project"}, {"formula": "Ca2Pd3As3", "space_group": "Immm", "share_of_atoms": 0.16, "formation_energy_eV_per_atom": -0.917, "structure_is_by_analogy": true}], "energy_above_that_mixture_meV_per_atom": 77}, "notes_on_the_results": {"notes": ["Through its 8 As, Ca shares faces with 4 Ca and 5 Pd, edges with 4 Ca, 2 Pd and 2 Au, and corners with 4 Ca, 8 Pd and 4 Au. Through its 4 As, Pd1 shares edges with 4 Ca and 4 Au, and corners with 8 Ca and 8 Pd (Pd–As–Pd 113 to 124°). Through its 5 As, Pd2 shares faces with 5 Ca, edges with 4 Pd, and corners with 4 Ca, 6 Pd (Pd–As–Pd 120 to 124°) and 2 Au. Through its 4 As, Au shares edges with 4 Ca and 4 Pd, and corners with 8 Ca, 4 Pd and 4 Au (Au–As–Au 113°).", "The formation energy is relative to fcc Ca, fcc Pd (ferromagnetic in r²SCAN, unlike the real metal; the moments lower that metal by about 10 meV per Pd atom), fcc Au and black As (not its usual form).", "No lower state came from starting with parallel or opposed spins."]}, "run_times": {"relaxation_and_ground_state": ["The learned potential PET-MAD, first guess at the structure, which DFT may not use (10 atoms): 14 s on 4 vCPUs (AMD EPYC).", "r²SCAN single point, 9 runs (10 atoms): from 12 s (200 k-points, light settings) to 24 s (432 k-points) on 4 vCPUs (AMD EPYC), summing to 2.5 min.", "r²SCAN single point, 3 runs (20 atoms, spin-polarised, light settings): from 16 s (100 k-points) to 29 s (128 k-points) on 16 vCPUs (AMD EPYC), summing to 63 s.", "r²SCAN relaxation (10 atoms, 196 k-points, 6 steps): 40 s on 4 vCPUs (AMD EPYC).", "r²SCAN relaxation (10 atoms, 432 k-points, 5 steps): 19 s on 16 vCPUs (AMD EPYC).", "r²SCAN single point with band energies (10 atoms, 256 k-points, bands at 115 k-points): 16 s on 16 vCPUs (AMD EPYC).", "r²SCAN single point with density of states (10 atoms, 147 k-points, 1,176-point k-mesh for the density of states): 13 s on 16 vCPUs (AMD EPYC).", "r²SCAN+SOC single point with density of states (10 atoms, 147 k-points, 1,176-point k-mesh for the density of states): 43 s on 16 vCPUs (AMD EPYC).", "Together these used 55 vCPU-minutes."]}}